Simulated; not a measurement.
{"formula": "BaGe(PO4)2", "space_group": "C2/m", "property": "point defect", "of": {"defect": "O vacancy", "site": ["O", "4i", 0.3174, 0, 0.8794]}, "method": {"name": "DD-RSH-CAM supercell at one k-point, with the atoms held where r²SCAN left them after a search in PBEsol, and corrected for its size", "program": "VASP 6.6.1, with our DFT code for the band gap and the permittivities, and pydefect 0.10.1 for the correction", "known_error": "Seven anion vacancies' levels were 0.2 eV from measured ones on average."}, "notes": ["In our tests on nine oxides of Zn, Cd or main-group metals, DD-RSH-CAM's gap was always wider than the measured one, by 0.7 eV on average. So this gap may be too wide, and levels may lie nearer one edge or both than is given.", "The remaining notes are on the crystal's structure and ground state.", "The gap in r²SCAN is typically 20 to 30% too narrow, by our tests."], "caution": "Some of these results are doubtful; see the notes after them.", "values": {"host_band_gap_eV": 9.09, "stable_charges": [2, 0], "further_charges_may_be_stable": true, "transition_levels": [{"charges": "+2/0", "above_valence_band_eV": 4.71, "below_conduction_band_eV": 4.39}]}, "structure": {"cell": {"a": 7.978, "b": 5.091, "c": 7.735, "beta": 95.07}, "sites": [["Ba", "2a", 0, 0, 0], ["Ge", "2c", 0, 0, 0.5], ["P", "4i", 0.3694, 0, 0.696], ["O", "4i", 0.2291, 0, 0.5493], ["O", "4i", 0.3174, 0, 0.8794], ["O", "8j", 0.0189, 0.253, 0.3244]], "relaxed_in": "r²SCAN", "starting_structure": "a measured one from the Crystallography Open Database"}, "ground_state": {"method": "r²SCAN", "program": "our DFT code", "energy_above_hull_meV_per_atom": 0, "magnetic_order": "none"}, "notes_on_the_results": {"notes": ["Charges from +2 to 0 were calculated, in a supercell of 96 atoms whose images lie 10.6 Å apart. There, at one mean-value k-point, away from Γ, VASP relaxed eight defect structures with PBEsol, and then, with r²SCAN, the best at each charge that the defect held. A relaxation stops, often at its first step in the second functional, once it is predicted to gain under 4 meV more in the first or 8 meV in the second, and that gain is counted. One that runs out of steps may have up to 50 meV left. The size correction (after Kumagai and Oba) uses a static permittivity of 7.1 to 10.5 by axis. Of three sites it is on the one that is lowest at a charge of +2, by 1.16 and 1.16 eV in PBEsol. Its other charges were started only there, and on another site its levels may differ.", "VASP then ran DD-RSH-CAM on three of the defect's structures and on the perfect cell, with the atoms held. Those are the states that were stable in r²SCAN or might become so, and the hybrid hasn't tested any other charge. The valence-band top is the perfect cell's highest level, moved by r²SCAN's step from its k-point to the true top, and the gap of 9.1 eV is DD-RSH-CAM's by our DFT code. DD-RSH-CAM's share of exact exchange falls from 100% at short range to 35% at long range, which is the inverse of the crystal's electronic permittivity, and is half way between at 0.3 Å.", "As the Fermi level rises through the gap, the defect's charge goes from +2 to 0. (+2/0) lies 4.71 eV above the valence-band top and 4.39 eV below the conduction-band bottom. It takes more than one electron at once (negative U), and there the charge +1 lies 0.60 eV higher. No negative state was found to be stable in the gap.", "Counting from the valence-band top, the study from r²SCAN's energies, in HSE06's gap of 6.5 eV, has (+2/0) at 2.70 eV. That puts (+2/0) 3.84 eV below HSE06's conduction-band bottom.", "At a charge of +2, its nearest P (at first 1.51 Å away) moves about 0.9 Å outwards. At a charge of 0, its nearest P (at first 1.51 Å away) moves about 0.15 Å inwards.", "At a charge of 0, DD-RSH-CAM leaves a force of 1.2 eV/Å, net of any in the perfect cell, on an atom, so that state might gain up to some tenths of an eV by relaxing.", "No run was made at a negative charge, since the search stops where PBEsol shows no level of the defect's own for more electrons, so such a state isn't ruled out."]}, "run_times": {"this_property": ["Our DFT code, r²SCAN DFPT permittivity and Born charges with their ground state (12 atoms, 64 k-points, further k-points of its own for the field's response): 10 s on 16 vCPUs (AMD EPYC).", "Our DFT code, RPA@r²SCAN dielectric matrix at one q-point with its ground state (12 atoms, 3 k-points, 653 empty bands, 150 eV screening cutoff): 10 s on 16 vCPUs (AMD EPYC).", "Our DFT code, DD-RSH-CAM single point (12 atoms, 36 k-points): 26 s on 16 vCPUs (AMD EPYC).", "Our DFT code, DD-RSH-CAM's screened stand-in single point with band energies (12 atoms, 36 k-points, bands at 2 k-points): 43 s on 16 vCPUs (AMD EPYC).", "Our DFT code, r²SCAN single point (12 atoms, 64 k-points): 8 s on 4 vCPUs (AMD EPYC).", "Our DFT code, HSE06 single point with band energies (12 atoms, 36 k-points, bands at 2 k-points): 40 s on 16 vCPUs (AMD EPYC).", "Our DFT code, r²SCAN single point with band energies (12 atoms, 147 k-points, bands at 4 k-points): 11 s on 4 vCPUs (AMD EPYC).", "Our DFT code, r²SCAN DFPT Γ-point phonons, permittivity and Born charges with their ground state (12 atoms, 64 k-points, further k-points of its own for the field's response): 19 s on 16 vCPUs (AMD EPYC).", "pydefect, finite-size charge corrections, 10 runs: 2 to 3 s each on 4 vCPUs, summing to 22 s.", "Its runs, timed or not, include those on the perfect crystal, and the semilocal search for the defect's structures."]}}